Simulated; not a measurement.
{"material": "amorphous Si₆₀Ca₃₀Al₁₀ oxide", "family": "silicate glasses and oxynitrides", "design": {"base": "Si", "second": "Al", "second_percent": 10, "third": "Ca", "third_percent": 30, "fourth": null, "fourth_percent": 0, "nitrogen": 0}, "nominal_atomic_percent": {"Al": 3.77, "Ca": 11.32, "O": 62.26, "Si": 22.64}, "method": "One cell of this glass, which learned potentials quenched from the melt and DFT then relaxed. One cell's values scatter about the glass's. Springs kept the hot anions from pairing. So fast a quench leaves more disorder than a real glass has, and the composition may really crystallise or unmix. VASP then calculated the cells in r²SCAN+rVV10 at one k-point, without spin. A cell counts as relaxed if no force is over 0.15 eV/Å. A learned potential proposes how the ions follow a strain or a field, and directions in which it slides are pinned. That can leave one cell's modulus a fifth too high. The moduli are Voigt's averages, an upper bound. Neighbours are counted within 1.32 times the cation's usual distance to its three nearest anions, and their means are over the cations. The mean bond length averages each kind of bond's median. The formation energy is from the elements' crystals and molecules, whose runs had their own cutoff and k-meshes, with no correction. The electrons' responses are plain r²SCAN's. The spectrum is of independent electrons on a finer mesh, with the empty bands raised by HSE06's shift. Tauc's line is fitted where α is 30,000 to 200,000 per cm, and no gap is given where it ends well below the cells' lowest transitions. The index is at 633 nm, from ε∞ in a finite field, with that spectrum's dispersion.", "check_against_measurements": {"summary": "Against measurements on dense films and bulk glasses of oxides and oxynitrides, this method's mean error, and its root-mean-square error in a change, were: density 1% low and 5% (45 cases); Young's modulus 18% low and 21% (29 cases); index 1% high and 3% (34 cases); dielectric constant κ 3% low and 37% (76 cases); Tauc gap 13% low and 23% (31 cases, and 1 with no value). Over amorphous materials of all sorts, they were 1% high and 2% for 50 bond lengths, and 1% high and 13% for 53 coordination numbers. No formation energy or thermal conductivity was compared.", "properties": {"density": {"bar": "met", "least_change_taken_as_resolved": "12%"}, "Young's modulus": {"bar": "missed, with an error in a change of 21% (23% among films), against a bar of 11% and 64% for predicting no change", "least_change_taken_as_resolved": "26%"}, "refractive index": {"bar": "missed, with an error in a change of 4.1% among films, against a bar of 3.5% and 19% for predicting no change", "least_change_taken_as_resolved": "7%"}, "dielectric constant κ": {"bar": "missed, with an error in a change of 37% (45% among films), against a bar of 15% and 90% for predicting no change", "least_change_taken_as_resolved": "57%"}, "Tauc gap": {"bar": "missed, with an error in a change of 23%, against a bar of 9% and 39% for predicting no change", "least_change_taken_as_resolved": "26%"}, "mean bond length": {"bar": "missed, with an error in a change of 2.7% among films, against a bar of 2% and 22% for predicting no change", "least_change_taken_as_resolved": "4%"}, "mean coordination number": {"bar": "missed, with an error in a change of 13% (15% among films), against a bar of 10% and 69% for predicting no change", "least_change_taken_as_resolved": "17%"}}}, "atoms_in_the_cell": {"Al": 4, "Ca": 11, "O": 61, "Si": 22}, "density_g_per_cm3": 2.779, "youngs_modulus_gpa": 63.896, "mean_coordination": 4.649, "mean_bond_length_angstrom": 1.955, "formation_energy_ev_per_atom": -3.125, "static_dielectric_constant": 7.493, "refractive_index": 1.611, "tauc_gap_ev": 6.5, "bulk_modulus_gpa": 58.311, "shear_modulus_gpa": 24.251, "electronic_dielectric_constant": 2.559, "hse06_gap_between_levels_at_gamma_ev": 5.892, "failures": [], "structure_from_the_learned_potential": {"cubic_cell_side_angstrom": 10.887, "positions_angstrom": {"Al": [[5.141, 3.325, 9.542], [8.056, 9.671, 7.658], [3.653, 6.705, 2.453], [1.127, 5.391, 1.176]], "Ca": [[1.472, 8.62, 1.409], [6.359, 3.443, 4.914], [2.852, 3.173, 2.723], [6.448, 7.561, 6.017], [1.568, 4.278, 8.575], [4.024, 0.273, 4.911], [8.532, 4.315, 8.379], [3.714, 9.142, 7.739], [10.219, 1.517, 7.762], [6.167, 7.321, 0.228], [4.809, 0.262, 0.611]], "O": [[8.114, 8.572, 10.316], [0.396, 0.288, 5.733], [8.163, 7.926, 7.805], [3.678, 2.888, 8.69], [10.701, 0.488, 3.146], [7.467, 9.695, 6.008], [3.777, 6.368, 4.419], [10.498, 8.625, 5.7], [9.299, 4.453, 2.456], [5.845, 1.734, 9.871], [4.163, 3.697, 4.6], [0.949, 3.68, 1.087], [5.09, 4.102, 0.235], [4.807, 2.126, 1.932], [3.003, 0.415, 9.463], [8.141, 2.112, 8.547], [6.425, 9.594, 0.967], [8.725, 1.091, 5.691], [9.727, 2.231, 1.147], [3.705, 7.132, 0.612], [7.324, 2.935, 1.171], [5.403, 6.91, 2.396], [6.835, 10.621, 8.451], [0.733, 6.543, 4.657], [10.643, 6.467, 1.62], [6.02, 4.382, 2.708], [6.793, 5.898, 4.547], [9.237, 9.842, 1.382], [2.698, 8.195, 9.408], [10.72, 2.565, 4.779], [8.519, 3.661, 5.98], [7.741, 6.36, 1.918], [0.694, 9.934, 10.17], [0.339, 5.783, 7.334], [4.532, 8.752, 5.425], [6.24, 0.902, 4.747], [10.726, 8.84, 3.191], [2.598, 10.509, 0.991], [2.44, 7.371, 6.287], [2.476, 5.418, 2.275], [8.337, 2.455, 3.558], [8.351, 6.057, 9.733], [8.016, 0.429, 10.607], [6.012, 4.581, 8.629], [1.473, 2.005, 7.856], [1.159, 9.508, 7.62], [8.347, 10.274, 3.729], [10.384, 7.864, 9.212], [3.704, 0.609, 7.041], [0.99, 1.483, 10.764], [5.475, 7.308, 8.205], [10.484, 3.385, 9.621], [9.252, 6.852, 3.847], [4.796, 5.363, 6.57], [9.68, 10.215, 8.236], [2.883, 8.162, 3.176], [1.57, 5.97, 10.477], [2.161, 1.445, 3.99], [2.164, 9.477, 5.12], [2.264, 4.808, 5.996], [3.64, 5.677, 9.065]], "Si": [[8.785, 7.484, 9.249], [5.767, 3.331, 1.468], [1.318, 6.149, 6.165], [8.671, 3.016, 2.051], [9.113, 2.555, 5.02], [1.841, 0.154, 10.579], [7.58, 0.083, 5.016], [0.047, 9.314, 8.813], [0.854, 9.653, 6.028], [3.747, 5.021, 5.361], [5.01, 5.784, 8.142], [10.523, 7.684, 4.366], [2.918, 6.8, 10.1], [3.177, 8.036, 4.848], [9.701, 10.134, 2.892], [7.908, 9.869, 0.413], [0.655, 1.194, 4.374], [2.967, 1.504, 8.146], [9.285, 6.063, 2.403], [0.022, 2.741, 0.146], [7.225, 1.056, 9.308], [6.509, 5.935, 2.998]]}}, "structure_relaxed_by_dft": {"cubic_cell_side_angstrom": 10.859, "positions_angstrom": {"Al": [[5.12, 3.311, 9.511], [8.033, 9.626, 7.654], [3.641, 6.693, 2.447], [1.121, 5.385, 1.165]], "Ca": [[1.479, 8.605, 1.412], [6.339, 3.44, 4.911], [2.84, 3.168, 2.71], [6.437, 7.549, 6.0], [1.562, 4.257, 8.543], [4.022, 0.281, 4.863], [8.508, 4.296, 8.363], [3.734, 9.146, 7.72], [10.182, 1.517, 7.747], [6.153, 7.294, 0.21], [4.805, 0.252, 0.624]], "O": [[8.101, 8.544, 10.279], [0.394, 0.3, 5.723], [8.16, 7.88, 7.781], [3.675, 2.883, 8.63], [10.675, 0.5, 3.136], [7.462, 9.673, 6.002], [3.758, 6.355, 4.41], [10.466, 8.603, 5.703], [9.279, 4.448, 2.436], [5.807, 1.718, 9.854], [4.15, 3.685, 4.581], [0.944, 3.675, 1.075], [5.058, 4.089, 0.229], [4.795, 2.111, 1.938], [3.008, 0.412, 9.427], [8.089, 2.087, 8.504], [6.409, 9.548, 0.967], [8.715, 1.101, 5.679], [9.703, 2.21, 1.144], [3.687, 7.12, 0.609], [7.302, 2.932, 1.155], [5.385, 6.899, 2.386], [6.788, 10.555, 8.443], [0.73, 6.518, 4.644], [10.621, 6.47, 1.611], [5.997, 4.374, 2.7], [6.78, 5.877, 4.54], [9.225, 9.807, 1.374], [2.7, 8.19, 9.373], [10.703, 2.583, 4.76], [8.503, 3.673, 5.979], [7.718, 6.353, 1.904], [0.703, 9.899, 10.163], [0.311, 5.753, 7.32], [4.529, 8.732, 5.417], [6.226, 0.917, 4.753], [10.701, 8.825, 3.196], [2.61, 10.488, 0.995], [2.425, 7.354, 6.283], [2.468, 5.407, 2.266], [8.307, 2.467, 3.554], [8.332, 6.023, 9.735], [7.986, 0.425, 10.58], [6.006, 4.562, 8.607], [1.458, 1.992, 7.838], [1.163, 9.498, 7.613], [8.314, 10.261, 3.712], [10.376, 7.826, 9.2], [3.683, 0.596, 6.997], [1.0, 1.482, 10.72], [5.476, 7.294, 8.201], [10.441, 3.364, 9.584], [9.219, 6.842, 3.839], [4.797, 5.355, 6.549], [9.648, 10.183, 8.232], [2.876, 8.151, 3.169], [1.563, 5.954, 10.436], [2.168, 1.443, 3.977], [2.157, 9.454, 5.109], [2.261, 4.793, 6.006], [3.628, 5.663, 9.032]], "Si": [[8.776, 7.443, 9.231], [5.746, 3.32, 1.464], [1.303, 6.131, 6.159], [8.647, 3.008, 2.042], [9.096, 2.57, 5.011], [1.851, 0.152, 10.55], [7.567, 0.091, 5.012], [0.054, 9.284, 8.805], [0.851, 9.637, 6.022], [3.736, 5.007, 5.35], [5.005, 5.769, 8.122], [10.494, 7.667, 4.364], [2.907, 6.79, 10.062], [3.167, 8.019, 4.841], [9.677, 10.115, 2.884], [7.894, 9.832, 0.413], [0.658, 1.203, 4.364], [2.959, 1.495, 8.107], [9.262, 6.058, 2.389], [0.019, 2.726, 0.14], [7.182, 1.035, 9.282], [6.491, 5.924, 2.989]]}}, "run_times": ["melt and quench on the learned potential PET-MAD-S 1.6 (with VASP's single points, to correct its pressure), 6 runs (98 to 103 atoms): 6,612 to 8,080 s each on 4 vCPUs (AMD EPYC).", "r²SCAN+rVV10 relaxation in VASP, 6 runs (98 to 103 atoms): 280 to 2,750 s each on 16 vCPUs (AMD EPYC).", "r²SCAN response to a field in VASP, 4 runs (98 to 103 atoms): 1,029 to 2,357 s each on 16 vCPUs (AMD EPYC).", "r²SCAN+rVV10 force constants in VASP, 4 runs (98 to 103 atoms): 466 to 1,284 s each on 16 vCPUs (AMD EPYC, Intel Xeon).", "r²SCAN+rVV10 elastic constants in VASP, 5 runs (98 to 103 atoms): 757 to 1,462 s each on 16 vCPUs (AMD EPYC).", "HSE06 levels in VASP, 4 runs (98 to 103 atoms): 198 to 278 s each on 16 vCPUs (AMD EPYC).", "r²SCAN optical spectrum in VASP, 4 runs (98 to 103 atoms): 398 to 759 s each on 16 vCPUs (AMD EPYC, Intel Xeon).", "r²SCAN response to a field in VASP (again, by damped steps, as the Born charges had missed their sum rule) (103 atoms): 2,583 s on 16 vCPUs (AMD EPYC)."]}